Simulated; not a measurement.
{"formula": "Ni2SbO3", "space_group": "P-1", "property": "band gap", "method": {"name": "HSE06, without phonons or spin–orbit coupling, but for the values that name the coupling", "program": "dft", "known_error": "In our tests on 44 magnetic insulators of 3d metals, HSE06 missed the measured gap, mostly an edge of absorption, by 0.7 eV on average, and was usually too wide."}, "notes": ["Whether the gap is direct is judged in the zone of the magnetic cell, which is twice as large as the crystal's primitive cell and folds its bands.", "That is with the moments along c, and is only an estimate, since a magnet's band edges may be other states in the two methods.", "The remaining notes are on the crystal's structure and ground state.", "r²SCAN+U can choose the wrong magnetic order, or give one to a crystal that really has none."], "caution": "The crystal's structure or ground state is in some doubt; see the notes after the results.", "values": {"band_gap_eV": 1.64, "gap_type": "direct", "least_direct_gap_eV": 1.64, "band_gap_with_spin_orbit_eV": 1.63, "sizes_of_the_largest_moments_within_atomic_spheres_μB": {"Ni": 1.65, "O": 0.12}}, "structure": {"cell": {"a": 5.161, "b": 5.95, "c": 6.123, "alpha": 105.6, "beta": 100.51, "gamma": 107.65}, "sites": [["Ni", "2i", 0.2276, 0.0283, 0.3949], ["Ni", "2i", 0.2389, 0.5369, 0.4222], ["Sb", "2i", 0.3166, 0.1168, 0.9211], ["O", "2i", 0.0368, 0.7704, 0.5405], ["O", "2i", 0.4311, 0.312, 0.2844], ["O", "2i", 0.4388, 0.7982, 0.2891]], "relaxed_in": "r²SCAN+U (U = 2.4 eV on Ni)", "starting_structure": "a calculated one from the Alexandria database"}, "ground_state": {"method": "r²SCAN+U", "program": "dft", "energy_above_hull_meV_per_atom": 316, "band_gap_eV": 1.05, "band_gap_with_spin_orbit_eV": 1.05, "magnetic_order": "antiferromagnetic"}, "notes_on_the_results": {"notes": ["The gap with spin–orbit coupling is HSE06's, less the 0.01 eV that the coupling takes from the gap in r²SCAN+U on this structure.", "The remaining notes are on the crystal's structure and ground state.", "The lowest calculated mixture of competing phases rests on the fitted energy of Ni, with which that metal's compounds are usually off by 0.1 eV for each of its atoms, and seldom by over 0.3. Alloys and other metal-rich compounds of Ni are left out in r²SCAN+U, and one of them might lower the mixture."]}, "run_times": {"this_property": ["HSE06 single point with band energies (24 atoms, 24 k-points, bands at 5 k-points, spin-polarised): 78 s on 16 vCPUs (AMD EPYC)."]}}